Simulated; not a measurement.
{"formula": "GaF3", "space_group": "R-3c", "property": "relaxed structure and ground state", "method": {"name": "LDA", "program": "dft", "in_general": "The crystal is relaxed with density functional theory in a plane-wave PAW code, using LDA, the local density approximation, with spin. DFT starts from a learned potential's guess (PET-MAD or PET-OMat) where that lies near the starting structure, and from the starting structure too where the guess goes far. A few collinear magnetic orders are tried wherever a moment survives, and the relaxation keeps the starting symmetry unless such an order lowers it. All this is at 0 K, for perfectly ordered crystals, without zero-point energy, spin–orbit coupling, a Hubbard U or long-range dispersion forces.", "caveats": ["Its PAW files were made for PBE, and in tests two programs' LDA formation energies typically differed by 0.01 eV per atom, and by 0.02 in oxides."]}, "values": {"volume_Å3_per_atom": 10.89, "density_g_per_cm3": 4.83, "formation_energy_eV_per_atom": -2.852, "band_gap_eV": 5.36, "least_direct_gap_eV": 5.42, "magnetic_order": "none"}, "structure": {"cell": {"a": 4.818, "c": 12.995}, "sites": [["Ga", "6b", 0, 0, 0], ["F", "18e", 0.3672, 0, 0.25]], "relaxed_in": "LDA", "starting_structure": "a measured one from the Crystallography Open Database", "before_relaxation": {"space_group": "R-3c", "cell": {"a": 5.012, "c": 12.99}, "sites": [["Ga", "6b", 0, 0, 0], ["F", "18e", 0.3924, 0, 0.25]]}}, "measured": ["Measured at an unlisted temperature: a = 5.012 Å and c = 12.990 Å (Zeitschrift für Kristallographie - New Crystal Structures 216, 18, 2001; COD 8100893). The relaxed volume is 7.6% smaller. In the measured cell, the relaxed fractional coordinates put every atom within 0.13 Å of its measured place."], "notes_on_the_results": {"notes": ["Relaxed GaF₃: space group R-3c, 8 atoms in the primitive cell, 10.89 Å³ per atom, 4.83 g/cm³", "Neighbours: Ga has 6 F at 1.88 Å [GaF₆ octahedron]. F has 2 Ga at 1.88 Å (140° apart). The shortest Ga–Ga distance is 3.53 Å.", "Formation energy: −2.852 eV per atom, from α-Ga (space group Cmce) and F₂ molecules.", "Magnetism: no moments survive from a start with parallel spins.", "Band gap (LDA): 5.36 eV, indirect, from a point near k = (0.13, 0.13, 0) to Γ. The least direct gap is 5.42 eV, at Γ. Here k is in the reciprocal axes of the conventional cell."]}, "run_times": {"this_calculation": ["LDA single point, 2 runs (8 atoms): 3 s (100 k-points, spin-polarised) and 4 s (448 k-points) on 4 vCPUs (AMD EPYC).", "LDA relaxation (8 atoms, 100 k-points, 7 steps): 8 s on 4 vCPUs (AMD EPYC).", "LDA single point with band energies, 2 runs (8 atoms, 100 k-points): 3 s (bands at 11 k-points) and 7 s (bands at 102 k-points) on 4 vCPUs (Intel Xeon).", "Together these used 1.7 vCPU-minutes."]}}